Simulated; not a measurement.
{"formula": "ScWN3", "space_group": "P2_1/m", "property": "large polarons", "method": {"name": "r²SCAN, by Fröhlich's model and Feynman's solution of it, from the band masses, the Born charges and the vibrations at Γ", "program": "dft", "known_error": "In our tests on six simple semiconductors and halides, the electrons' coupling lay within 20% of the value that follows from measurements in five (listed by Devreese, arXiv:cond-mat/0004497) and was half of it in CuCl (whose measured phonon we took from memory), and holes, edges of d or f bands and compounds of Pb, Bi or Po weren't tested."}, "notes": ["Spin–orbit coupling is left out. Where an edge is made of the levels of W, other than s levels, it can change that carrier's mass severalfold, and the other values change with the mass.", "Masses are in electron masses, at the polar phonons' energy from each band edge, and α is the Fröhlich coupling. The model leaves out short-range forces, which can trap a carrier whatever its α.", "Here k is in the reciprocal vectors of the cell that is given.", "The remaining notes are on the crystal's structure and ground state.", "The gap in r²SCAN is typically 20 to 30% too narrow, by our tests."], "structure": {"cell": {"a": 5.319, "b": 3.466, "c": 7.907, "beta": 107.91}, "sites": [["Sc", "2e", 0.0291, 0.25, 0.3276], ["W", "2e", 0.4823, 0.25, 0.8165], ["N", "2e", 0.2062, 0.25, 0.606], ["N", "2e", 0.6291, 0.25, 0.1129], ["N", "2e", 0.783, 0.25, 0.759]], "relaxed_in": "r²SCAN", "starting_structure": "a calculated one from the Open Quantum Materials Database"}, "values": {"electron_frohlich_coupling": 0.986, "electron_polaron_binding_meV": 79, "electron_polaron_mass_m_e": 0.98, "hole_frohlich_coupling": 1.64, "hole_polaron_binding_meV": 134, "hole_polaron_mass_m_e": 3.6, "mean_longitudinal_polar_phonon_meV": 80}, "ground_state": {"method": "r²SCAN", "program": "dft", "energy_above_hull_meV_per_atom": 4, "magnetic_order": "none"}, "notes_on_the_results": {"notes": ["ε∞ is 7.47 and ε₀ is 20.1, and 1/ε∞ − 1/ε₀, as a mean over directions, is 0.0832. The longitudinal polar modes that screen most lie between 46 and 123 meV.", "Electrons, at Γ: the conductivity mass is 0.81, and α uses ⟨√m⟩² = 0.79. Summed over the polar modes, α is 0.99, and with a mean phonon of 80 meV the length √(ħ/2mω) is 7.8 Å. The polaron is bound by 79.5 meV, and its mass is 0.98.", "Holes, at a point near k = (0.48, 0.15, −0.08): the conductivity mass is 2.4, and α uses ⟨√m⟩² = 2.2. Summed over the polar modes, α is 1.64, and with a mean phonon of 80 meV the length √(ħ/2mω) is 4.6 Å. The polaron is bound by 134 meV, and its mass is 3.6. With the band's anisotropy, the coupling adds to the polaron's mass, to first order, as α = 1.99 would in a round band. By direction and band, the masses run from about 0.91 to 5.8 or more, so one mass stands for them only roughly. So heavy a carrier, with so short a length, may really be a small polaron, which this model doesn't describe. At 0.43 Å⁻¹ from this edge the band is still within 0.04 eV of it, where even the heaviest fitted mass would put it 0.12 eV away. So the band is flatter along that way than the model takes it to be, or has another valley there, and these carriers' values are rough.", "Each band within 0.12 eV of an edge is calculated out to 0.4 Å⁻¹ from it, and interpolated smoothly between the calculated directions. The conductivity mass is from the carriers' mean squared speed in those bands, by Boltzmann's weights. Their kT is set to two fifths of the phonons' energy, so that a parabolic band's current would be carried at that energy.", "For the coupling and the range of masses, a band is taken as a parabola in each direction, which understates α and the polaron's mass where it flattens further out. Where it doesn't reach the phonons' energy, the parabola is fitted where it comes nearest to that, and is rough. In the coupling, a split-off band counts by its Boltzmann factor at 300 K, or is left out if it's over 0.04 eV away and flat in some direction. A polaron's mass is the conductivity mass times the factor that Feynman's whole solution gives for the ellipsoid that best fits its band."]}, "run_times": {"this_property": ["r²SCAN DFPT Γ-point phonons, permittivity and Born charges with their ground state (10 atoms, 120 k-points, further k-points of its own for the field's response): 31 s on 16 vCPUs (AMD EPYC).", "r²SCAN single point with band energies, 4 runs (10 atoms, 72 k-points): from 6 s (bands at 1 k-point) to 13 s (bands at 105 k-points) on 4 vCPUs (AMD EPYC), summing to 34 s.", "r²SCAN single point with band energies (10 atoms, 72 k-points, bands at 393 k-points): 10 s on 16 vCPUs (AMD EPYC).", "Together these used 13 vCPU-minutes."]}}